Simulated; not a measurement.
{"series": "Knocking atoms off bare MgO(100), then modified (O replaced by 2 F: 8 in the cell, or 5.7 per nm²), along the normal", "what_changes": "the kicked atoms", "about": "These values are gathered from the members' own records, and the series may have further members that aren't given here. A pair of members is compared in the methods that have both. The methods disagree on it if two put it in opposite orders, each by more than any stated margin, and it's otherwise too close to tell if one is within that margin. Signs are counted likewise. A percentage is null where the mean size is within the margin. Agreement between methods doesn't show that they're right.", "quantities": [{"quantity": "the least kick that takes it off, in eV", "methods_and_checks": ["Molecular dynamics in r²SCAN in VASP, on few k-points, with each threshold found to within 3%. Where surfaces are compared, each has one site, chosen for its few bonds to the host, and beside a foreign atom if any is. It needn't be the easiest site. A group's atoms all get the same velocity, and the threshold for a recoil of just one of them could be quite different. A sample was searched again in other functionals. Three thresholds in r²SCAN were checked against electron-beam damage. A threshold's largest part is the energy to free an atom, which was checked by 24 elements' cohesive energies, without zero-point or spin–orbit terms. In r²SCAN those are a mean of 0.36 eV (6%) off, and the differences between elements 0.51 eV (25%), of which 94% have the right sign. The three thresholds meet the marks that were set beforehand, and those differences miss theirs, of 20%. Neither check has a surface of this sort, so it's unchecked."], "members": [{"member": "F from atom 67, with 3 bonds to Mg", "note": "Its own record lists doubts.", "r²SCAN": 9.9}, {"member": "Mg from atom 42, with 5 bonds to F and O", "r²SCAN": 13.1}, {"member": "Mg from atom 43, with 5 bonds to F and O", "r²SCAN": 13.6}, {"member": "MgF from atom 42, with 6 bonds to F, Mg and O", "r²SCAN": 16.4}, {"member": "MgF₄ from atom 42, with 9 bonds to Mg and O", "note": "A kick of 25.05 eV lifted a chain or cluster that spans the cell. Every cell is kicked alike, so a lone recoil wouldn't do that, and this cell is too small to give its threshold."}]}, {"quantity": "the frozen removal energy, in eV", "methods_and_checks": ["In VASP, on few k-points. The energy to take the kicked atoms far away with every atom frozen, theirs and the slab's, as single points on the r²SCAN structure. The slab and the free atoms are each neutral, and each the lowest that a few starting spins led to. The other methods start from r²SCAN's electronic states, and only rVV10 has long-range dispersion. Nothing relaxes, so it's more than a desorption energy. It can't be measured."], "members": [{"member": "F from atom 67, with 3 bonds to Mg", "note": "Its own record lists doubts.", "r²SCAN": 7.66, "r²SCAN+rVV10": 7.71, "PBEsol": 7.76, "RPBE": 7.13, "HSE06": 7.39}, {"member": "Mg from atom 42, with 5 bonds to F and O", "r²SCAN": 11.97, "r²SCAN+rVV10": 12.1, "PBEsol": 11.26, "RPBE": 10.08, "HSE06": 12.48}, {"member": "Mg from atom 43, with 5 bonds to F and O", "r²SCAN": 11.61, "r²SCAN+rVV10": 11.75, "PBEsol": 10.99, "RPBE": 9.89, "HSE06": 11.76}, {"member": "MgF from atom 42, with 6 bonds to F, Mg and O", "r²SCAN": 10.09, "r²SCAN+rVV10": 10.27, "PBEsol": 9.5, "RPBE": 8.3, "HSE06": 10.1}, {"member": "MgF₄ from atom 42, with 9 bonds to Mg and O", "r²SCAN": 17.68, "r²SCAN+rVV10": 17.95, "PBEsol": 16.78, "RPBE": 15.1, "HSE06": 17.55}], "agreement": {"margin": 0.1, "all methods": {"on_each_member's_sign": {"agree": 5, "disagree": 0}, "on_each_pair's_order": {"agree": 10, "disagree": 0}}, "r²SCAN+rVV10 against r²SCAN": {"on_each_member's_sign": {"agree": 5, "disagree": 0}, "on_each_pair's_order": {"agree": 10, "disagree": 0}, "mean_difference": 0.154, "mean_absolute_difference_as_percent_of_the_mean_size": 1.3, "mean_absolute_difference_in_changes_between_members_as_percent_of_their_mean_size": 2.2}, "PBEsol against r²SCAN": {"on_each_member's_sign": {"agree": 5, "disagree": 0}, "on_each_pair's_order": {"agree": 10, "disagree": 0}, "mean_difference": -0.544, "mean_absolute_difference_as_percent_of_the_mean_size": 4.9, "mean_absolute_difference_in_changes_between_members_as_percent_of_their_mean_size": 9.7}, "RPBE against r²SCAN": {"on_each_member's_sign": {"agree": 5, "disagree": 0}, "on_each_pair's_order": {"agree": 10, "disagree": 0}, "mean_difference": -1.7, "mean_absolute_difference_as_percent_of_the_mean_size": 14.4, "mean_absolute_difference_in_changes_between_members_as_percent_of_their_mean_size": 19.5}, "HSE06 against r²SCAN": {"on_each_member's_sign": {"agree": 5, "disagree": 0}, "on_each_pair's_order": {"agree": 10, "disagree": 0}, "mean_difference": 0.054, "mean_absolute_difference_as_percent_of_the_mean_size": 1.8, "mean_absolute_difference_in_changes_between_members_as_percent_of_their_mean_size": 8.4}}}]}